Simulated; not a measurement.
{"formula": "DyRu2Ge2", "space_group": "I4/mmm", "property": "plasma frequency and Fermi velocity", "method": {"name": "r²SCAN", "program": "Our DFT code and BoltzTraP2 26.3.1", "known_error": "In our tests on 28 metals, its plasma frequencies missed the measured ones by 13% in the median and were mostly too high, most of all in the magnets Fe and FeSn, at 1.7 and 2.6 times the measured."}, "notes": ["BoltzTraP2 interpolated the bands from 210 irreducible k-points. The sums over the Fermi surface are at 300 K, without spin–orbit coupling. The plasma frequency is Drude's, unscreened. All electrons are taken to have one mean free path λ, which isn't calculated. Correlations that make electrons heavier are left out.", "The remaining notes are on the crystal's structure and ground state.", "Dy is calculated as trivalent, with its 4f electrons held in the core, so their moment and levels are left out. Its PAW file is pslibrary's, regenerated with an added f projector that was set by agreement with VASP."], "structure": {"cell": {"a": 4.236, "c": 9.78}, "sites": [["Dy", "2a", 0, 0, 0], ["Ru", "4d", 0, 0.5, 0.25], ["Ge", "4e", 0, 0, 0.3692]], "relaxed_in": "r²SCAN", "starting_structure": "a calculated one from the Materials Project"}, "values": {"plasma_frequency_eV": 4.42, "rms_fermi_velocity_1e5_m_per_s": 5.66, "resistivity_times_mean_free_path_1e-16_ohm_m2": 15.0, "lowest_plasma_frequency_eV": 3.82, "highest_plasma_frequency_eV": 5.43, "resistivity_times_mean_free_path_along_best_axis_1e-16_ohm_m2": 10.4, "resistivity_times_mean_free_path_along_worst_axis_1e-16_ohm_m2": 19.2}, "ground_state": {"method": "r²SCAN", "program": "our DFT code", "energy_above_hull_meV_per_atom": 0, "magnetic_order_without_4f_moments": "none"}, "notes_on_the_results": {"notes": ["The plasma frequency is 3.82 eV in the ab plane and 5.43 along c, with a root mean square of 4.42. On their own k-mesh, these sums have 0.41 states per eV and atom at the Fermi level.", "The resistivity times λ is 19.2 × 10⁻¹⁶ Ω m² in the ab plane and 10.4 along c, with a harmonic mean of 15.0."]}, "run_times": {"this_property": ["Our DFT code, r²SCAN single point with band energies, 3 runs (5 atoms, 512 k-points): from 12 s (bands at 89 k-points) to 16 s (bands at 320 k-points) on 4 vCPUs (AMD EPYC), summing to 40 s.", "BoltzTraP2, band interpolation and Boltzmann transport, 2 runs (5 atoms, 5 bands): 7 s (210 irreducible k-points) and 8 s (89 irreducible k-points) on 4 vCPUs (AMD EPYC).", "Together these used 3.7 vCPU-minutes."]}}